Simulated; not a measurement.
{"formula": "Al2(HPO3)3", "space_group": "P6_3/m", "property": "refractive index and optical absorption", "method": {"name": "r²SCAN by independent particles, moved to HSE06's gap, without excitons, local fields, phonons or spin–orbit coupling", "program": "dft", "known_error": "In our tests on 54 crystals with direct gaps over 1.2 eV, it missed the refractive index measured below the gap by 3% on average, while Abbe numbers were about a quarter too high, and absorption near the edge was often only half the measured."}, "notes": ["The onsets share the error of HSE06's gap. In our tests on 19 crystals other than halides to which it gave over 6 eV, HSE06 missed the measured gap, mostly an edge of absorption, by 0.65 eV on average, and was usually too narrow.", "The remaining notes are on the crystal's structure and ground state.", "The gap in r²SCAN is typically 20 to 30% too narrow, by our tests."], "structure": {"cell": {"a": 7.879, "c": 7.105}, "sites": [["Al", "4f", "1/3", "2/3", 0.0555], ["H", "6h", 0.0151, 0.1764, 0.25], ["P", "6h", 0.3612, 0.0495, 0.25], ["O", "6h", 0.1368, 0.5175, 0.25], ["O", "12i", 0.1654, 0.7216, 0.571]], "relaxed_in": "r²SCAN", "starting_structure": "a calculated one from the Open Quantum Materials Database"}, "values": {"refractive_index_at_long_wavelengths": 1.57, "electronic_permittivity": 2.47, "refractive_index_at_589_nm": 1.58, "refractive_index_at_589_nm_by_polarisation": {"across c": 1.58, "along c": 1.6}, "birefringence_at_long_wavelengths": 0.022, "birefringence_at_589_nm": 0.022, "abbe_number": 79, "onset_of_direct_absorption_at_1_per_μm_eV": 8.56, "onset_above_band_gap_eV": 0.23, "onset_of_direct_absorption_at_10_per_μm_eV": 8.74, "direct_absorption_at_589_nm_per_μm": 0, "efficiency_of_an_ideal_solar_cell_0.5_μm_thick_by_direct_absorption_percent": 0.0}, "ground_state": {"method": "r²SCAN", "program": "dft", "energy_above_hull_meV_per_atom": 0, "magnetic_order": "none"}, "notes_on_the_results": {"notes": ["Every transition is moved up by 1.07 eV, which makes the least direct gap 8.36 eV, as in HSE06. The band gap in HSE06 is 8.33 eV, and without phonons nothing is absorbed between the two.", "The transition across r²SCAN's least direct gap, at Γ, is forbidden or nearly so: its Kane energy 2|p|²/m is under 0.01 eV. The first transition at that point whose mean Kane energy is 1 eV or more lies 0.36 eV higher.", "The polarisations' onsets lie close together: their spread, from where one reaches 1 per μm to where all do, is 0.03 eV.", "Up to 15 eV, the mean ε₂, smoothed by 0.1 eV, has peaks of 1.1 at 9.2 eV, 3.1 at 10.3 eV, 2.5 at 12.3 eV and 2.8 at 13.4 eV."]}, "run_times": {"this_property": ["HSE06 single point with band energies (34 atoms, 3×3×3 k-mesh, bands at 4 k-points): 33 s on 16 vCPUs (Intel Xeon).", "r²SCAN single point with independent-particle optics (34 atoms, 4×4×4 k-mesh, 178 bands, k·p interpolation between the k-points): 77 s on 4 vCPUs (Intel Xeon).", "r²SCAN single point with independent-particle optics (34 atoms, 4×4×4 k-mesh, 1 k-point for the optics, 68 empty bands): 29 s on 4 vCPUs (Intel Xeon).", "Together these used 16 vCPU-minutes."]}}